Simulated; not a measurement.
{"property": "capture of carriers at a defect's level", "host": "zinc-blende GaAs", "formula": "GaAs", "space_group": "F-43m", "defect": "an interstitial Ti", "symbol": "Ti_i", "level": "(+2/+1)", "series": ["Capture at the levels of Ti_i in zinc-blende GaAs", "Capture at the (+2/+1) level of Ti_i in zinc-blende GaAs, alone and with a neighbouring defect", "Capture at the (+2/+1) level of interstitials in zinc-blende GaAs", "Capture at the (+2/+1) level of interstitial Ti, in several hosts"], "method": "Every value is calculated by DFT, and not measured, in our plane-wave PAW DFT code. Each is under its method's name: the screened hybrid HSE06; DD-r²SCAN, which is r²SCAN with a share of 1/ε∞ = 0.086 of unscreened exact exchange; the middle-range hybrid HISS; or plain r²SCAN, whose gap is too narrow. The cell has 216 sites, on r²SCAN's lattice, with one mean-value k-point and smooth cutoffs centred on 330 eV (HSE06 and HISS) and 360 eV (DD-r²SCAN and r²SCAN). The defect's runs and the band edges take large frozen cores for As. Each charge's start came from a search of many sites, shapes and spins in r²SCAN and HSE06. HSE06 relaxed those starts. To find two states that a downhill path joins, one charge's structure is then given the other charge and relaxed. Each method relaxed both states at those spins, and followed each along the line through the minima, with closed shells kept unpolarised. Lower electronic states were searched for at both minima's structures, and not at the other points. The points take a looser SCF tolerance than the default, which moved a test's energy by under 0.2 meV. Where the carrier leaves its orbital on the defect, the difference of the two curves is extended as a straight line. Levels have Kumagai and Oba's correction (Phys. Rev. B 89, 195205), and count from that method's own band edges. The ions beyond the cell are added, as a second vibration that a point charge displaces, to the relaxation energies, Huang–Rhys factors, light, barriers and cross-sections. Cross-sections follow Alkauskas, Yan and Van de Walle (Phys. Rev. B 90, 075202), on each method's anharmonic curves. All take HSE06's electron–phonon coupling with the bands within 26 meV of the edge, uncorrected for the cell's charge, and a point charge's Sommerfeld factor at HSE06's harmonic mean mass. That analysis is by our own code. There is no spin–orbit coupling, dispersion term, vibrational entropy or narrowing of the gap by vibrations.", "lab_check": {"result": "This kind missed most of the marks that were set before it was compared with measurements. Only its levels passed. The figures are HSE06's, mostly for Si, Ge and GaN, and no gate oxide or silicon nitride was checked.", "levels": "Passed in HSE06 and DD-r²SCAN, and missed in the other two. 55 of 57 were found, and missed by 0.13 eV on average (10% of the gap), and by up to 0.67. DD-r²SCAN's missed by 0.13, HISS's by 0.18 and r²SCAN's by 0.28. Differences within a host missed by 0.14 eV, which is 90% of their mean size, though those over 0.2 eV had the right sign in 93% of pairs. The only three in oxides (Ga₂O₃ and ZnO) were all about 0.4 eV too shallow (34 to 71% of their depth). HSE06's gaps of GaN and AlN are 8% too narrow, and the other hybrids' 5 to 16% too wide. Oxides' gaps may be further off.", "relaxation_energies": "Missed. 20 were too large by 0.17 eV on average (53% of the measured mean), as an offset and not a factor, and the other hybrids' were larger still. In GaN about 0.07 eV of that comes from how the measured ones are defined. Changes within a host were good to 28%, and those over 0.1 eV had the right sign in 96% of pairs. Ten phonon energies were 37% too low, largely as they leave out the ions beyond the cell.", "light": "Missed. All 16 energies were too low, by 0.45 eV on average (17%; DD-r²SCAN's missed by 12% and HISS's by 11%) and by up to 1.3 in ZnO, though changes over 0.2 eV within a host all had the right sign. Ten widths in GaN were within 11% on average, but their order was unreliable.", "cross_sections": "Missed badly. 30 of 44 got a value. The 16 that release under three times their relaxation energy were off by a median factor of 10, and by up to 10⁵. The other 14 were off by a median factor of about 6,000, and by up to 10¹⁰ or more, nearly all too low, as were all 7 at attractive centres.", "barriers": "Missed. The cross-sections' own had a value for only 11, which missed by 0.02 eV on average, or as much as their size. Of the 16 classical barriers on the curves, 8 were under 0.1 eV, and the rest were 0.12 to 2.3 eV. So a high barrier or a small cross-section here doesn't show that the real capture is slow."}, "known_error": "A random sample, of 69 levels of 25 defects, was repeated in HSE06 in a cell about twice as large, at one k-point. In gaps over 2 eV the levels moved by 0.3% of the gap on average, the relaxation energies by 1.5% of their mean and the barriers by 5% of theirs. In narrower gaps those were 1.3%, 7% and 27%, the last mostly in a few cases. Cross-sections typically moved under twofold, but at worst by over 10⁵ (in Ge). By the later, fuller set of those repeats, about one in nine distances between the minima, and one in seven Huang–Rhys factors, moved by 10% or more. Searching 26 crossings in all coordinates changed their barriers by about 20% of their mean, and lowered 5 by over 0.1 eV. In a small cell, VASP's HSE06 repeated 172 sums of the two relaxation energies to 0.3% of their mean in the wider gaps, and to 0.5% in the narrower. In one more it ended in another electronic state, and was 55% higher. A barrier that rests on an extended curve is rough. Searching 47 defects again, with three times the random moves, found a state that was over 0.1 eV lower at 5 of their 154 stable charges (3%), all in oxides.", "definitions": "Q is the mass-weighted distance along the straight line from the higher charge's minimum (x = 0) to the lower's (x = 1). A charge's relaxation energy is its energy at the other's structure above its own minimum. Its phonon energy is from the cell's curvature along Q about that minimum, and its Huang–Rhys factor counts the phonons in its relaxation. A barrier on the curves is the least classical energy at which the two states meet, with the carrier at its band's edge. Tunnelling or a crossing off the line can make a real activation energy far lower, and a repulsive centre's field adds to it. Marcus's is (released − λ)²/4λ, for the mean relaxation energy λ, where the two are within twofold. A capture is inverted if it releases more than the final charge's relaxation energy. Light's energies are vertical ones, between the level and that band's edge. They're given where they lie in the gap and both charges keep the carrier on the defect, and don't show that it glows. A width is at half height, for a Gaussian. It takes one vibration along the line for all those in the cell, and so is narrower than they would give wherever soft and stiff ones both take part. A cross-section is for direct capture by many phonons alone, into one final structure, and is the coefficient over √(3kT/m), with the density-of-states mass. It leaves out capture through excited or hydrogen-like states, other vibrations, Auger capture and light, so a real one can be far larger. The carrier is taken to be in its band, though many oxides trap holes by themselves. A host's atom between the sites, with an empty site beside it, has sometimes just swung aside by about 1 Å, with its bonds whole. A small v is a vacancy.", "notes_with_values_in_HSE06_unless_they_name_another_method": ["Some of these results are doubtful; see the notes after them."], "band_gap_eV": {"HSE06": 1.35, "DD-r²SCAN": 1.35, "HISS": 1.72, "r²SCAN": 0.96}, "level_above_valence_band_eV": {"HSE06": 0.59, "DD-r²SCAN": 0.51, "HISS": 0.81, "r²SCAN": 0.31}, "distance_between_the_minima_u½Å": {"HSE06": 1.63, "DD-r²SCAN": 1.66, "HISS": 1.55, "r²SCAN": 1.69}, "longest_move_of_an_atom_Å": {"HSE06": 0.1, "DD-r²SCAN": 0.1, "HISS": 0.09, "r²SCAN": 0.1}, "part_of_each_relaxation_energy_from_ions_beyond_the_cell_eV": 0.01, "states": [{"charge": 2, "net_spin_μB": 2, "structure_in_HSE06": "One Ti lies between the sites, with 4 Ga at 2.66 to 2.70 Å and 6 As at 2.79 to 2.87 Å.", "relaxation_energy_eV": {"HSE06": 0.11, "DD-r²SCAN": 0.11, "HISS": 0.12, "r²SCAN": 0.1}, "phonon_energy_meV": {"HSE06": 17, "DD-r²SCAN": 17, "HISS": 19, "r²SCAN": 16}, "Huang_Rhys_factor": {"HSE06": 6.1, "DD-r²SCAN": 6.2, "HISS": 6.1, "r²SCAN": 6.0}}, {"charge": 1, "net_spin_μB": 3, "structure_in_HSE06": "One Ti lies between the sites, with 4 Ga at 2.63 Å and 6 As at 2.85 Å.", "relaxation_energy_eV": {"HSE06": 0.11, "DD-r²SCAN": 0.12, "HISS": 0.12, "r²SCAN": 0.11}, "phonon_energy_meV": {"HSE06": 18, "DD-r²SCAN": 18, "HISS": 20, "r²SCAN": 17}, "Huang_Rhys_factor": {"HSE06": 6.0, "DD-r²SCAN": 6.1, "HISS": 5.9, "r²SCAN": 6.0}}], "electron_capture": {"reaction": "Ti_i(+2) + e⁻ → Ti_i(+1)", "centre": "attractive", "energy_released_eV": {"HSE06": 0.76, "DD-r²SCAN": 0.84, "HISS": 0.91, "r²SCAN": 0.65}, "barrier_on_the_curves_eV": {"HSE06": 1.07, "DD-r²SCAN": 1.3, "HISS": 1.47, "r²SCAN": 0.71}, "Marcus's_barrier_eV": {"HSE06": 0.92, "DD-r²SCAN": 1.15, "HISS": 1.25, "r²SCAN": 0.69}, "emitted_light_eV": {"HSE06": 0.65, "DD-r²SCAN": 0.73, "HISS": 0.79, "r²SCAN": 0.54}, "its_width_at_0_K_eV": {"HSE06": 0.11, "DD-r²SCAN": 0.11, "HISS": 0.12, "r²SCAN": 0.11}, "absorbed_light_that_frees_the_carrier_eV": {"HSE06": 0.87, "DD-r²SCAN": 0.95, "HISS": 1.04, "r²SCAN": 0.75}, "doubts_on_the_cross_section": "In HSE06 the capture releases over three times its relaxation energy, where one vibration gives far too little, and other routes usually take over. The coupling is that of one of several orbitals of nearly the same energy, so the carrier's own may differ. An attractive centre often captures much faster through its hydrogen-like states.", "direct_multiphonon_cross_section_at_300_K_cm²": {"HSE06": "under 1e-24", "DD-r²SCAN": "under 1e-24", "HISS": "under 1e-24", "r²SCAN": 5.8e-24}, "in_HSE06": {"coupling_eV_per_u½Å": 0.0012, "coupling_taken_at": "Ti_i(+1)", "Sommerfeld_factor_at_300_K": 5.9}}, "hole_capture": {"reaction": "Ti_i(+1) + h⁺ → Ti_i(+2)", "centre": "repulsive", "energy_released_eV": {"HSE06": 0.59, "DD-r²SCAN": 0.51, "HISS": 0.81, "r²SCAN": 0.31}, "barrier_rests_on_an_extended_curve_in": "HSE06, DD-r²SCAN, HISS and r²SCAN", "barrier_on_the_curves_eV": {"HSE06": 0.53, "DD-r²SCAN": 0.36, "HISS": 0.98, "r²SCAN": 0.1}, "Marcus's_barrier_eV": {"HSE06": 0.5, "DD-r²SCAN": 0.34, "HISS": 0.94, "r²SCAN": 0.1}, "emitted_light_eV": {"HSE06": 0.48, "DD-r²SCAN": 0.39, "HISS": 0.68, "r²SCAN": 0.2}, "its_width_at_0_K_eV": {"HSE06": 0.11, "DD-r²SCAN": 0.11, "HISS": 0.12, "r²SCAN": 0.1}, "absorbed_light_that_frees_the_carrier_eV": {"HSE06": 0.7, "DD-r²SCAN": 0.62, "HISS": 0.93, "r²SCAN": 0.42}, "doubts_on_the_cross_section": "In HSE06 the capture releases over three times its relaxation energy, where one vibration gives far too little, and other routes usually take over. With the coupling at Ti_i(+1) instead, HSE06 gives 3.6e-22 cm².", "direct_multiphonon_cross_section_at_300_K_cm²": {"HSE06": 1.4e-23, "DD-r²SCAN": 7.6e-22, "HISS": "under 1e-24", "r²SCAN": 6e-19}, "in_HSE06": {"coupling_eV_per_u½Å": 0.001, "coupling_taken_at": "Ti_i(+2)", "Sommerfeld_factor_at_300_K": 0.13, "coefficient_at_300_K_cm³_per_s": 2.1e-16, "cross_section_cm²": {"150 K": "under 1e-24", "450 K": 4.6e-22}, "its_activation_energy_near_300_K_eV": 0.23}}, "agreement_between_methods": {"the_level_lies": {"in the gap's lower half": "HSE06, DD-r²SCAN, HISS and r²SCAN"}, "the_lower_barrier_on_the_curves_is": {"the hole's": "HSE06, DD-r²SCAN, HISS and r²SCAN"}, "the_electron's_capture_is": {"inverted": "HSE06, DD-r²SCAN, HISS and r²SCAN"}, "the_hole's_capture_is": {"inverted": "HSE06, DD-r²SCAN, HISS and r²SCAN"}, "range_of_λ_among_the_hybrids_as_percent_of_its_mean": 9}, "atoms_in_HSE06": {"orbital_that_takes_the_carrier": "By Löwdin's projections at x = 0.5 and one k-point, which can make like atoms differ, it has 69% on Ti1 (mostly d), 5% on As1 (mostly p) and 5% on As2 (mostly p), and 2% on the half of the atoms that is furthest from the defect.", "bonds_and_near_distances_that_change_most_Å_from_+2_to_+1": ["Ga4–Ti1 2.704 → 2.632", "As1–Ti1 2.794 → 2.850", "As2–Ti1 2.794 → 2.850", "As3–Ti1 2.796 → 2.848", "Ga1–As3 2.564 → 2.527", "Ga2–As2 2.564 → 2.527"], "columns": "atom | place at x = 0, in Å from the defect's middle | move to x = 1, in Å | moments at x = 0 and 1, in μB | Bader charges likewise", "nearest_atoms": ["Ti1 | 0.00 0.00 0.00 | -0.02 0.01 0.01 | 1.50 1.90 | 1.24 1.03", "Ga1 | -1.56 1.56 -1.49 | 0.03 -0.03 -0.01 | 0.04 0.07 | 0.69 0.68", "Ga2 | 1.49 1.56 1.56 | 0.01 -0.03 -0.03 | 0.04 0.07 | 0.69 0.69", "Ga3 | -1.56 -1.49 1.56 | 0.03 -0.01 -0.03 | 0.04 0.07 | 0.69 0.69", "Ga4 | 1.56 -1.56 -1.56 | -0.06 0.06 0.06 | 0.03 0.07 | 0.68 0.69", "As1 | 0.00 -2.79 0.00 | -0.01 -0.04 0.01 | 0.03 0.09 | -0.90 -0.90", "As2 | 2.79 0.00 0.00 | 0.04 0.02 0.01 | 0.03 0.09 | -0.90 -0.90", "As3 | 0.00 0.00 -2.80 | -0.01 0.01 -0.04 | 0.03 0.09 | -0.90 -0.90", "As4 | -0.01 2.87 0.01 | 0.00 0.00 0.00 | 0.06 0.09 | -0.90 -0.90", "As5 | -2.87 0.01 0.01 | 0.00 0.00 0.00 | 0.06 0.09 | -0.90 -0.90", "As6 | -0.01 0.01 2.87 | 0.00 0.00 -0.01 | 0.06 0.09 | -0.90 -0.90", "As7 | 2.93 -2.93 -2.92 | -0.04 0.04 0.04 | 0.00 0.00 | -0.76 -0.78"]}, "curves_in_HSE06": {"columns": "x | Q in u½Å | the cell's energy in eV above its own minimum, of Ti_i(+2) | of Ti_i(+1). Brackets mark a point that the curve leaves out, as one charge's electrons are changing their state there or before it, and a dash one that wasn't obtained.", "points": ["-5.35 | -8.71 | 2.598 | (3.377)", "-3.89 | -6.34 | 1.394 | 2.137", "-2.51 | -4.10 | 0.593 | 1.146", "-1.20 | -1.95 | 0.137 | 0.463", "0.00 | 0.00 | 0.000 | 0.099", "0.25 | 0.41 | 0.006 | 0.056", "0.50 | 0.81 | 0.024 | 0.025", "0.75 | 1.22 | 0.055 | 0.006", "1.00 | 1.63 | 0.098 | 0.000", "2.18 | 3.55 | (0.406) | 0.145", "3.39 | 5.52 | – | 0.610", "4.59 | 7.47 | – | 1.410", "5.82 | 9.48 | – | 2.610"]}, "host_crystal": {"primitive_cell_Å": ["2.8340 -2.8341 0.0000", "-2.8340 0.0000 -2.8340", "2.8340 2.8341 0.0000"], "supercell_matrix": [[3, 6, 3], [3, 0, 3], [3, 0, -3]], "nearest_image_Å": 17, "means_over_directions_in_r²SCAN": {"optical_permittivity": 11.67, "static_permittivity": 13.6, "mean_longitudinal_optical_phonon_meV": 36}, "masses_of_one_band_and_valley_in_HSE06": {"electron": {"density_of_states": 0.061, "harmonic_mean": 0.061}, "hole": {"density_of_states": 0.58, "harmonic_mean": 0.13}}}, "notes_on_the_results": {"notes_with_values_in_HSE06_unless_they_name_another_method": ["In this host bonds that should be equal can come out slightly unequal. "]}, "run_times": ["HSE06 relaxation and search for lower electronic states in our DFT code, 3 runs (217 atoms): 31 to 88 s each on one H100.", "HSE06 in our DFT code: both charges' relaxations, the points of both curves, and the searches for lower electronic states (217 atoms): 470 s on one H100.", "HSE06 relaxation of the perfect supercell, and band edges in the primitive cell, in our DFT code (216 atoms): 11 s on one H200.", "HSE06 electron–phonon couplings with the band edges in our DFT code (217 atoms): 316 s on one H100.", "DD-r²SCAN in our DFT code: both charges' relaxations, the points of both curves, and the searches for lower electronic states (217 atoms): 557 s on one H100.", "DD-r²SCAN relaxation of the perfect supercell, and band edges in the primitive cell, in our DFT code (216 atoms): 17 s on one H100.", "HISS in our DFT code: both charges' relaxations, the points of both curves, and the searches for lower electronic states (217 atoms): 556 s on one H100.", "HISS relaxation of the perfect supercell, and band edges in the primitive cell, in our DFT code (216 atoms): 22 s on one H200.", "r²SCAN in our DFT code: both charges' relaxations, the points of both curves, and the searches for lower electronic states (217 atoms): 3,522 s on 32 vCPUs (AMD EPYC 9755).", "r²SCAN relaxation of the perfect supercell, and band edges in the primitive cell, in our DFT code (216 atoms): 34 s on 32 vCPUs (AMD EPYC)."]}